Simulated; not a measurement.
{"formula": "BaAg2SiTe2S2", "space_group": "C2", "property": "effective masses", "method": {"name": "r²SCAN+rVV10 without spin–orbit coupling or phonons, as the bare bands' conductivity masses, averaged over each edge's carriers at 300 K", "program": "The DFT code and BoltzTraP2 26.3.1", "known_error": "In our tests against HSE06 with spin–orbit coupling, r²SCAN's mean masses were 8% off for the electrons of 12 semiconductors and 13% off for the holes of nine, which were mostly too light."}, "notes": ["A carrier's mass is the harmonic mean over directions.", "The distance to the next band is the least at one k-point, among the states within 0.1 eV of the edge.", "Coordinates of k are in the reciprocal axes of the conventional cell.", "The remaining notes are on the crystal's structure and ground state.", "r²SCAN+rVV10 puts Cu's and Ag's filled d levels too high, so such a compound's gap is typically 0.6 to 1.1 eV too narrow, and can close."], "values": {"electron_mass_mₑ": 0.59, "electron_masses_by_direction_mₑ": {"at 23° from [101]": 0.42, "along b": 0.71, "at 5° from [10−1]": 0.77}, "electron_density_of_states_mass_mₑ": 0.59, "effective_density_of_conduction_states_at_300_K_per_cm3": 1.1e+19, "conduction_bottom_at": "zone-boundary point k = (1, 0, 0)", "distance_to_the_next_conduction_band_eV": 1.31, "hole_mass_mₑ": 0.36, "hole_masses_by_direction_mₑ": {"normal to the ab plane": 0.25, "along b": 0.35, "along a": 0.77}, "hole_density_of_states_mass_mₑ": 0.39, "effective_density_of_valence_states_at_300_K_per_cm3": 6.1e+18, "valence_top_at": "zone-boundary point k = (1, 0, 0)", "distance_to_the_next_valence_band_eV": 1.36}, "structure": {"cell": {"a": 10.707, "b": 7.054, "c": 7.088, "beta": 126.57}, "sites": [["Ag", "4c", 0.1909, 0, 0.6704], ["Ba", "2a", 0, 0.0777, 0], ["Si", "2b", 0, 0.4816, 0.5], ["Te", "4c", 0.1336, 0.6969, 0.8514], ["S", "4c", 0.1617, 0.318, 0.4877]], "relaxed_in": "r²SCAN+rVV10", "starting_structure": "a calculated one from the Open Quantum Materials Database"}, "ground_state": {"method": "r²SCAN+rVV10", "program": "dft", "energy_above_hull_meV_per_atom": 85, "magnetic_order": "none"}, "run_times": {"this_property": ["r²SCAN+rVV10 single point with band energies, 6 runs (8 atoms, 5×5×5 k-mesh): from 11 s (bands at 70 k-points) to 27 s (bands at 320 k-points) on 16 vCPUs, summing to 91 s.", "BoltzTraP2, band interpolation and Boltzmann transport (8 atoms, 2 bands, 620 irreducible k-points): 25 s on 4 vCPUs (Intel Xeon).", "Together these used 26 vCPU-minutes."]}}